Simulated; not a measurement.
{"formula": "Pb2DyUS6", "space_group": "R3", "property": "effective masses", "method": {"name": "r²SCAN+rVV10 without spin–orbit coupling or phonons, as the bare bands' conductivity masses, averaged over each edge's carriers at 300 K", "program": "Our DFT code and BoltzTraP2 26.3.1"}, "notes": ["A carrier's mass is the harmonic mean over directions.", "The distance to the next band is the least at one k-point, among the states within 0.1 eV of the edge.", "Real 4f levels, which are left out, can lie within the gap, and then take the place of a band edge.", "The moments are held in their order, which a real crystal may have lost at 300 K. Another order, even of nearly the same energy, can halve or double a heavy mass.", "Values are capped at 50 mₑ. A heavier mass is only rough, and the interpolation's noise can make it far too light.", "In reality an actinide's 5f bands are much changed by spin–orbit coupling and by correlation, which are left out, so the figures for any edge that is made of them are only a rough guide.", "The remaining notes are on the crystal's structure and ground state.", "Dy is calculated as trivalent, with its 4f electrons held in the core, so their moment and levels are left out. Its PAW file is pslibrary's, regenerated with an added f projector that was set by agreement with VASP.", "A partly filled 5f shell has several states in r²SCAN, and a calculation can end in one that is up to 0.1 eV per atom above the lowest, with another gap and another ranking of the magnetic orders.", "The ground state's moments on uranium are the spins alone, without the orbital moments that spin–orbit coupling brings. The real moments on uranium, and their order, may be quite different, or they may vanish.", "r²SCAN puts the filled 5f levels of uranium too high and the empty ones too low, so the real gap may be much wider than r²SCAN's.", "With spin–orbit coupling a gap in r²SCAN+rVV10 is usually too narrow, so it needn't be nearer the real one than the gap without.", "The ground state's values with spin–orbit coupling are our DFT code's without it, plus the changes that VASP finds in r²SCAN, since our DFT code can't add it with our PAW files that hold 4f electrons in the core.", "r²SCAN+rVV10 can choose the wrong magnetic order, or give one to a crystal that really has none."], "caution": "Some of these results are doubtful; see the notes after them.", "structure": {"cell": {"a": 7.149, "c": 17.965}, "sites": [["Pb", "3a", 0, 0, 0], ["Pb", "3a", 0, 0, 0.4967], ["Dy", "3a", 0, 0, 0.2092], ["U", "3a", 0, 0, 0.7062], ["S", "9b", 0.0669, 0.3396, 0.7816], ["S", "9b", 0.0692, 0.7129, 0.283]], "relaxed_in": "r²SCAN+rVV10", "starting_structure": "a calculated one from the Alexandria database"}, "values": {"electron_mass_mₑ": 5.9, "electron_masses_by_direction_mₑ": {"in the ab plane": 4.5, "along c": 15}, "electron_density_of_states_mass_mₑ": 7.1, "effective_density_of_conduction_states_at_300_K_per_cm3": 4.8e+20, "distance_to_the_next_conduction_band_of_its_spin_eV": 0.03, "hole_mass_mₑ": "over 50", "hole_masses_by_direction_mₑ": {"in the ab plane": "over 50", "along c": "over 50"}, "hole_density_of_states_mass_mₑ": 17, "effective_density_of_valence_states_at_300_K_per_cm3": 1.8e+21, "distance_to_the_next_valence_band_of_its_spin_eV": 0.13}, "ground_state": {"method": "r²SCAN+rVV10", "program": "our DFT code", "energy_above_hull_meV_per_atom": 48, "magnetic_order_without_4f_moments": "antiferromagnetic"}, "notes_on_the_results": {"notes": ["Holes: 130 mₑ in the ab plane and 750 along c, with a harmonic mean of 180. Their density-of-states mass, with all bands and valleys, is 17.5 mₑ. At the edge's own wavevector, the next band of its spin lies 0.14 eV lower. Among the states within 0.1 eV of the edge, that vertical distance falls to about 0.13 eV.", "The magnetic cell is twice as large as the crystal's primitive cell. That folds the bands, so the next band can be the same one, brought from another wavevector.", "The remaining notes are on the crystal's structure and ground state.", "The spins lie 7.1 Å or more apart and hardly couple, so they would be paramagnetic at all but the lowest temperatures.", "The ground state's band edges weren't searched for again with spin–orbit coupling, so its gap with that may be too wide."], "on_the_method": {"known_error": "We have no test on magnets or on bands as narrow as its electrons' and holes', whose masses depend strongly on the functional, and whose real carriers often hop as small polarons."}}, "run_times": {"this_property": ["Our DFT code, r²SCAN+rVV10 single point with band energies, 5 runs (20 atoms, 81 k-points, spin-polarised): from 35 s (bands at 20 k-points) to 6.6 min (bands at 320 k-points) on 16 vCPUs (Intel Xeon), summing to 16 min.", "BoltzTraP2, band interpolation and Boltzmann transport (20 atoms, 24 bands, 189 irreducible k-points): 6 s on 4 vCPUs (Intel Xeon).", "Together these used 4.4 vCPU-hours."]}}